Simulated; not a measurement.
{"fragment": "CH2C(O)CHCHCHCH", "formula": "C6H6O", "face": "Ir(211)", "about": "Part of a network of reactions for the thermal atomic layer deposition of Ir on itself. The slab was cut from the crystal at rev-vdW-DF2's lattice (a = 3.859 Å), and is 8.5 Å thick, with its lowest 50% of atoms held. It has (111) terraces three atoms wide, between (100) steps. In rev-vdW-DF2's tests of this slab with Cl, CO and an adatom, a finer k-mesh than the energies' moved an energy of adsorption by up to 0.008 eV (0.4%), a wider cell (where the site was the same) by 0.009 eV (0.5%), and more held layers by 0.02 eV (1.2%), where the percentages are of those energies' mean size.", "method": "Plane-wave PAW DFT. rev-vdW-DF2 made the structures and vibrations, from starts that learned potentials proposed, and r²SCAN+rVV10, optB88-vdW and RPBE are single points on those structures. optB88-vdW is close kin to rev-vdW-DF2, so their agreement shows little, and RPBE has no dispersion, so it binds large fragments too weakly. A star marks what is adsorbed. Each fragment is alone in its cell on a clean face, where a film that grows is crowded and rough. Energies are electronic, with no zero-point energy unless they say so. The slab is Ir72, with its lowest 36 atoms held, in a cell of 1.09 nm² by 25 Å, with a dipole correction. Its k-mesh is 2×2 shifted for structures and 3×3 shifted for energies, which are extrapolated from a Gaussian smearing of 0.2 eV. Each energy had a search for lower electronic states. rev-vdW-DF2's also tested for a magnet, and the other methods have spin only where it found one. Free molecules and solids were relaxed in rev-vdW-DF2 too, in cells and meshes of their own, and each method has one cutoff for them and the slab. Atoms count as bonded within 1.22 times the sum of their covalent radii plus 0.1 Å, and hollows of different stacking aren't told apart. Wavenumbers are with the slab held still, so by the reduced mass the stretch of a bond to one of its atoms is too low, by up to about half where that atom is much the lighter.", "search": "The learned potential PET-MAD relaxed 112 starts, which were made by docking it at random sites. It then tried 96 changes to the lowest. Another learned potential relaxed 144 more starts. DFT relaxed 3 of the proposed structures.", "known_errors": ["Against 9 binding energies of H, O and small molecules on Ru, Rh and Ir, derived from measurements, the mean absolute error was 0.33 eV (29% of the mean size) in rev-vdW-DF2, 0.49 (43%) in r²SCAN+rVV10, 0.33 (29%) in optB88-vdW and 0.29 (25%) in RPBE. In rev-vdW-DF2, all of them were too strong. RPBE's error is mostly that of NH₃ and two alkanes, which it binds too weakly or not at all. In rev-vdW-DF2, 7 differences between them of over 0.2 eV (0.61 on average) were 25% off, and 100% had the right sign. So rev-vdW-DF2 missed our pass mark (0.2 eV and 25%, with differences under 50% off and 85% right in sign). Trends between faces are barely tested. No measured case had a halogen, a precursor or a large ligand, or was on Mo or a compound.", "A random 75 early fragments were searched again, about three times as hard and from another seed. In rev-vdW-DF2 that found a state over 0.1 eV lower (3% of a mean formation energy) in 6 of them, by at most 0.8 eV. The larger ones among them had had about 50 to 65 starts on PET-MAD, where later ones have 112."], "first_starts_that_became_something_else_on_PET-MAD": {"cyclo[C(O)CH2CHCHCHCH]*": 3, "CH2C(O)CHCHCHC* + H*": 2, "cyclo[C(CH2)CHCHCHCHO]*": 2, "cyclo[C(O)CH2CH(CH)CHCH]*": 1, "others": 5}, "formation_energy_eV": {"reaction": "6 CH4(g) + H2O(g) → CH2C(O)CHCHCHCH* + 10 H2(g)", "rev-vdW-DF2": 4.25, "r²SCAN+rVV10": 4.63, "optB88-vdW": 4.29, "RPBE": 6.84, "range": "2.59 eV, 52% of their mean size (0.38 eV without RPBE)", "signs": "agree"}, "in_rev-vdW-DF2": {"bonded": "C to 2 Ir; C to 1 Ir (×4); O to 1 Ir", "bonds_to_the_slab_Å": {"C1–Ir(s)": [2.0, 2.21], "C3–Ir(s)": [2.19], "C5–Ir(s)": [2.26], "C7–Ir(s)": [2.23], "C10–Ir(s)": [2.14], "O13–Ir(s)": [2.08]}, "own_bonds_Å": {"C1–C3": 1.43, "C3–C5": 1.47, "C5–C7": 1.43, "C7–C9": 1.48, "C9–C10": 1.46, "C9–O13": 1.3}, "bader_charge_e": -0.62, "bader_charges_e": {"C1": -0.26, "C3": -0.08, "C5": -0.07, "C7": -0.08, "C9": 0.73, "C10": -0.14, "O13": -1.05}, "work_function_eV": {"clean": 5.53, "with_it": 4.74}, "d_band_centre_of_the_bonded_atoms_when_clean_eV": -1.98, "largest_move_of_a_slab_atom_Å": 0.22, "wavenumbers_cm-1": "127 142 176 243 275 298 337 373 423 455 492 510 542 625 646 692 771 821 864 886 928 935 960 1033 1074 1182 1199 1223 1242 1325 1366 1392 1418 2913 2990 2996 3013 3042 3049", "poses_and_their_eV_above_it_on_the_structures_mesh": [["C to 2 Ir; C to 1 Ir (×4); O to 1 Ir", 0.0], ["C to 2 Ir; C to 1 Ir (×4); O to 1 Ir", 0.33], ["C to 1 Ir (×4); O to 1 Ir", 0.75]], "structure_Å": "C1 0.00 0.00 1.65; H2 0.61 0.69 2.24; C3 -1.38 -0.13 2.00; H4 -1.78 0.50 2.81; C5 -2.26 -1.23 1.58; H6 -3.33 -0.97 1.69; C7 -1.97 -2.63 1.51; H8 -0.99 -2.99 1.82; C9 -3.02 -3.67 1.59; C10 -4.45 -3.43 1.69; H11 -4.88 -4.10 2.46; H12 -4.75 -2.39 1.86; O13 -2.59 -4.89 1.61; Ir(s) -1.26 0.89 0.07; Ir(s) 0.88 -0.91 0.09; Ir(s) -1.66 -1.78 -0.53; Ir(s) -5.49 -4.30 0.04; Ir(s) -3.34 -6.06 0.06"}, "run_times": ["a search for a fragment's poses with the learned potential PET-MAD (85 atoms): 856 s on 16 vCPUs (Intel Xeon).", "relaxations with a learned potential, and not DFT (85 atoms): 25 s on one shared H100.", "rev-vdW-DF2 relaxation of a slab, 4 runs (72 to 85 atoms): 37 to 126 s each on 16 vCPUs (AMD EPYC).", "rev-vdW-DF2 single point on a slab, with a search for lower electronic states, 3 runs (72 to 85 atoms): 23 to 884 s each on 16 vCPUs (AMD EPYC, Intel Xeon).", "r²SCAN+rVV10 single point on a slab, with a search for lower electronic states, 2 runs (72 to 85 atoms): 120 to 278 s each on 16 vCPUs (AMD EPYC).", "optB88-vdW single point on a slab, with a search for lower electronic states, 2 runs (72 to 85 atoms): 48 to 162 s each on 16 vCPUs (AMD EPYC, Intel Xeon).", "RPBE single point on a slab, with a search for lower electronic states, 2 runs (72 to 85 atoms): 37 to 42 s each on 16 vCPUs (AMD EPYC).", "rev-vdW-DF2 force constants of an adsorbate by finite differences in the DFT code, 3 runs (85 atoms): 565 to 1,125 s each on 16 vCPUs (AMD EPYC, Intel Xeon)."]}